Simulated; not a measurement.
{"formula": "Cu7Ag", "space_group": "C2/m", "property": "plasma frequency and Fermi velocity", "method": {"name": "r²SCAN", "program": "The DFT code and BoltzTraP2 26.3.1", "known_error": "In our tests on 28 metals, its plasma frequencies missed the measured ones by 13% in the median and were mostly too high, most of all in the magnets Fe and FeSn, at 1.7 and 2.6 times the measured."}, "notes": ["BoltzTraP2 interpolated the bands from 12751 irreducible k-points. The sums over the Fermi surface are at 300 K, without spin–orbit coupling. The plasma frequency is Drude's, unscreened. All electrons are taken to have one mean free path λ, which isn't calculated. Correlations that make electrons heavier are left out."], "values": {"plasma_frequency_eV": 8.59, "rms_fermi_velocity_1e5_m_per_s": 11.1, "resistivity_times_mean_free_path_1e-16_ohm_m2": 7.52, "lowest_plasma_frequency_eV": 8.46, "highest_plasma_frequency_eV": 8.74, "resistivity_times_mean_free_path_along_best_axis_1e-16_ohm_m2": 7.3, "resistivity_times_mean_free_path_along_worst_axis_1e-16_ohm_m2": 7.7}, "structure": {"cell": {"a": 8.188, "b": 3.639, "c": 7.301, "beta": 116.2}, "sites": [["Cu", "2a", 0, 0, 0], ["Cu", "4i", 0.2451, 0, 0.363], ["Cu", "4i", 0.2523, 0, 0.883], ["Cu", "4i", 0.4981, 0, 0.7613], ["Ag", "2c", 0, 0, 0.5]], "relaxed_in": "r²SCAN", "starting_structure": "a calculated one from the Open Quantum Materials Database"}, "ground_state": {"method": "r²SCAN", "program": "dft", "energy_above_hull_meV_per_atom": 56, "magnetic_order": "none"}, "notes_on_the_results": {"notes": ["The plasma frequency is 8.74 eV at 8° from the normal to the bc plane, 8.56 along b and 8.46 at 8° from c, with a root mean square of 8.59.", "The resistivity times λ is 7.30 × 10⁻¹⁶ Ω m² at 11° from a, 7.57 along b and 7.70 at 11° from the normal to the ab plane, with a harmonic mean of 7.52.", "The remaining notes are on the crystal's structure and ground state.", "Another structure of this formula, one from OQMD in space group Pmmm, lies 5 meV per atom below the crystal."]}, "run_times": {"this_property": ["r²SCAN single point with band energies, 27 runs (8 atoms, 480 k-points): from 7 s (bands at 224 k-points) to 22 s (bands at 911 k-points) on 16 vCPUs (AMD EPYC), summing to 6.7 min.", "BoltzTraP2, band interpolation and Boltzmann transport, 3 runs (8 atoms, 5 bands): from 14 s (608 irreducible k-points) to 21 s (1,543 irreducible k-points) on 4 vCPUs (AMD EPYC), summing to 52 s.", "BoltzTraP2, band interpolation and Boltzmann transport, 2 runs (8 atoms, 5 bands): 49 s (4,437 irreducible k-points) and 10 min (12,751 irreducible k-points) on 32 vCPUs.", "Together these used 7.7 vCPU-hours."]}}